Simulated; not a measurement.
{"property": "core-level binding energies and their shifts (XPS)", "surface": "bare β-Si₃N₄(0001)", "species": "InMe3 (trimethylindium), after a reaction on the surface. It is split into In (bonded to the surface's N) and 3 × CH3 (bonded to the surface's Si). Within the adsorbate 3 In–C bonds opened.", "structure_from": "r²SCAN+rVV10 in our DFT code relaxed it, after a search with a learned potential. That search was for the whole adsorbate and met this product on the way, so other products may lie lower, and the barrier to it wasn't calculated. In that functional it lies at -7.34 eV from the clean slab and the free adsorbate.", "series": ["Core levels of the products of the adsorption of the compounds MMe3 on bare β-Si₃N₄(0001), changing the central atom M", "Core levels of the products of the adsorption of InMe3 on β-Si₃N₄(0001), changing how the surface is ended"], "slab": "The slab was cut from the bulk crystal, with five atomic planes. Its lowest layers are held at the bulk's places, and their cut bonds are capped with H. Its top was annealed with the learned potential PET-MAD-S 1.6, and r²SCAN+rVV10 then chose among several forms. Here its cell has 45 Si, 60 N, 27 H, In and 3 C in all, on 1.50 nm², which makes 0.67 of the added species per nm². This is the cleaved face, whose threefold Si and twofold N atoms have states in the gap. The crystal's own narrow channels run straight through the slab, to its held back. The clean face is metastable, as a rearranged form of a slab of 123 atoms lies about 1.5 eV lower in r²SCAN+rVV10.", "definition": "A binding energy is the energy that takes one electron out of that atom's core shell, with the other electrons relaxed and the nuclei held, as in the main line of an X-ray photoelectron spectrum (XPS). It counts from the clean face's vacuum level, with the substrate's own lines held where they are on the clean face, as spectra are aligned in practice. A measured spectrum counts from the sample's Fermi level, and so lies several eV lower, so it's the distances between the lines here, the substrate's included, that compare with one. A shift is this line less the other, so that a positive one is a higher binding energy. Its initial-state part is the change in the depth of the shell's Kohn–Sham level without a hole, and its final-state part is the rest, which is negative where the hole is better screened. Satellites, multiplets and vibrations are left out.", "method": "Plane-wave PAW DFT in VASP 6.6.1, in r²SCAN, HSE06 and PBEsol, all on that one structure, with a cutoff of 450 eV, real-space projectors, Gaussian smearing of 0.05 eV, the Γ point, and the Coulomb kernel cut off across the vacuum. The PAW files are Si_GW, N_GW, H, In_d and C. Each energy is the difference of two self-consistent total energies, with and without the hole (ΔSCF). The hole is spherical and has no spin, and the rest of the core is frozen. The runs have no spin. The electron leaves the slab. Our own classical correction turns the thin slab, with a hole in every cell, into a thick solid with one hole. It treats the hole as a charge in a layered dielectric (after Komsa and Pasquarello, Phys. Rev. Lett. 110, 095505, 2013), whose permittivity is the slab's own answer to a field in r²SCAN. With a hole the bands' fillings are held, with few or no empty bands, so VASP's warnings of too few bands and of their order are expected. The energy is minimised until a step gains under 3 meV, or for at most 16 steps (twice, if those still gain over 30), in PBEsol from the ground state's orbitals, and then in each other functional from the last one's. That aims at the state which grows out of the ground state, though where the hole pulls an empty level down, electrons can drift into it. Charges are Bader's, from critic2, and count the hole's own. They're only a rough guide to a shift, since a hole makes its atom's basin swell, and the border between two atoms of one element moves easily. So a species' gain of Bader electrons overstates what the hole draws from the slab, most of all where its atom is bonded to the surface. A bond here is a distance within about 0.4 Å of the sum of two covalent radii.", "scale": "The calculation gives only differences, so each functional is made to match one measured line of each element, which no shift depends on: In 3d5/2 at 443.9 eV from the Fermi level in indium (as given by the X-Ray Data Booklet), with HSE06 made to match r²SCAN on InMe3 gas instead; C 1s at 290.84 eV in CH4 gas (as given by Wang and Chong, 2025); Si 2p3/2 at 107.1 eV in SiH4 gas (our estimate from the 107.3 eV that Ozaki et al., 2016 give for Si 2p, which we take for the doublet's centre); N 1s at 405.52 eV in NH3 gas (as given by Jana and Herbert, 2023). ", "known_errors": "Our lab check was on OH, water and small molecules on oxides, half of them on TiO₂. r²SCAN missed 14 measured shifts between two lines of one element in one sample by 0.30 eV on average, or 11% of their mean size (HSE06 by 0.31 eV and PBEsol by 0.29 eV), and by 1.1 at most, and had the right sign in 14 of the 14 of 0.2 eV or more. It missed 4 distances between lines of unlike elements by 0.34 eV on average, or 0.16% (HSE06 by 0.26 eV and PBEsol by 0.53 eV), and by 0.5 at most. That met our own marks. It had no case like this one, with such a species on this sort of substrate, so these values' errors may be larger. The scale of In is set in a metallic crystal, and carries over to other materials less well. On such scales r²SCAN's binding energies of gases were off from measurements by -0.1 to +0.1 eV for Sn, -1.2 to -0.3 eV for Ti, -1.1 to -0.3 eV for Cr, +0.3 to +0.4 eV for Fe and +0.2 to +0.9 eV for Co (at most 0.3%), and no other element was tested. A distance between such a line and another element's has that error too, and shifts between like compounds should be surer. On the molecules by which we chose the PAW files, r²SCAN's shifts differed on average from those of all-electron PySCF, whose whole core relaxes, by 0.04 eV for In (2%; 3 molecules; 0.08 eV in the final-state part alone), 0.05 eV for C (1%; 10 molecules; 0.03 eV in the final-state part alone), 0.18 eV for Si (7%; 6 molecules; 0.11 eV in the final-state part alone) and 0.04 eV for N (1%; 8 molecules; 0.02 eV in the final-state part alone). In tests on a few insulators and semiconductors, a line moved by 0.03 eV on average and 0.16 at most with the holes twice as far apart, at the same coverage (21 holes, in PBEsol); by 0.03 eV on average and 0.10 at most with a thicker slab (9 holes, in PBEsol); by 0.01 eV on average and 0.08 at most with a finer k-mesh (15 holes, in PBEsol); by 0.03 eV on average and 0.13 at most with a cutoff of 600 eV and exact projectors (9 holes, in r²SCAN). Between our thin slabs of one compound, the distance of the substrate's own lines from each other varies by up to about 0.4 eV (0.7 in SrTiO₃). No shift of a surface species from a free molecule was checked against measurements, and such a one also has the error of the face's vacuum level. The lines are for this coverage, and include the field of the species in the other cells. In three PBEsol tests outside metals, a quarter of the coverage moved a line by 0.14 to 0.37 eV, or 14 to 27% of the species' change to the vacuum level. A line also depends on its structure: bonds 0.02 Å shorter moved one molecule's Hf 4f by 0.22 eV.", "substrate": {"about": "Its own lines are of a hole on one atom near the clean slab's middle, which is only 3 Å under its outermost atoms, moved by their initial-state shifts to the mean of that element's atoms there.", "binding_energy_eV": {"Si 2p3/2": {"r²SCAN": 106.81, "HSE06": 106.81, "PBEsol": 106.73}, "N 1s": {"r²SCAN": 402.64, "HSE06": 402.66, "PBEsol": 402.81}}, "standard_deviation_of_those_atoms'_levels_in_r²SCAN_eV": {"Si": 0.15, "N": 0.25}, "electronic_permittivity_in_the_slab's_middle_in_r²SCAN": 4.3, "change_of_the_vacuum_level_from_the_clean_face's_in_r²SCAN_eV": -0.54}, "lines": [{"line": "In 3d5/2", "atom": "In1", "which_is": "In, bonded to 3 N of the surface", "atoms_like_it_with_itself": 1, "bond_lengths_ang": {"surface N": [2.15, 2.15, 2.15]}, "height_over_the_clean_face's_outermost_heavy_atom_ang": -0.3, "binding_energy_eV": {"r²SCAN": 451.1, "HSE06": 451.11, "PBEsol": 450.93}, "shifts": [{"from": "free InMe3's In bonded to 3 C", "eV": {"r²SCAN": 0.6, "HSE06": 0.62, "PBEsol": 0.43}, "initial-state_part_in_r²SCAN_eV": 2.25, "final-state_part_in_r²SCAN_eV": -1.65}], "in_r²SCAN": {"bader_charge_without_and_with_the_hole_e": [1.56, 1.89], "species'_gain_of_bader_electrons_with_the_hole": 0.57, "correction_for_the_hole's_images_already_included_eV": 1.85}}, {"line": "C 1s", "atom": "C2", "which_is": "C in CH3, bonded to 3 H, and to Si of the surface", "atoms_like_it_with_itself": 3, "bond_lengths_ang": {"H": [1.09, 1.09, 1.09], "surface Si": [1.87]}, "height_over_the_clean_face's_outermost_heavy_atom_ang": 1.4, "binding_energy_eV": {"r²SCAN": 289.5, "HSE06": 289.52, "PBEsol": 289.56}, "shifts": [{"from": "free InMe3's C bonded to 3 H and In", "eV": {"r²SCAN": 0.15, "HSE06": 0.13, "PBEsol": 0.08}, "initial-state_part_in_r²SCAN_eV": 0.99, "final-state_part_in_r²SCAN_eV": -0.84}], "in_r²SCAN": {"bader_charge_without_and_with_the_hole_e": [-0.7, -1.41], "species'_gain_of_bader_electrons_with_the_hole": 0.28, "correction_for_the_hole's_images_already_included_eV": 2.06}}, {"line": "Si 2p3/2", "atom": "Si3", "which_is": "surface Si bonded to 3 N, and to C of the species", "atoms_like_it_with_itself": 3, "bond_lengths_ang": {"N": [1.71, 1.77, 1.79], "species C": [1.87]}, "height_over_the_clean_face's_outermost_heavy_atom_ang": -0.2, "binding_energy_eV": {"r²SCAN": 106.89, "HSE06": 106.92, "PBEsol": 106.83}, "shifts": [{"from": "the substrate's own line", "eV": {"r²SCAN": 0.08, "HSE06": 0.11, "PBEsol": 0.1}, "initial-state_part_in_r²SCAN_eV": 0.05, "final-state_part_in_r²SCAN_eV": 0.03}], "in_r²SCAN": {"bader_charge_without_and_with_the_hole_e": [2.98, 2.6], "correction_for_the_hole's_images_already_included_eV": 1.89}}, {"line": "N 1s", "atom": "N4", "which_is": "surface N bonded to 2 Si, and to In of the species", "atoms_like_it_with_itself": 3, "bond_lengths_ang": {"Si": [1.71, 1.72], "species In": [2.15]}, "height_over_the_clean_face's_outermost_heavy_atom_ang": -0.3, "binding_energy_eV": {"r²SCAN": 402.18, "HSE06": 402.25, "PBEsol": 402.41}, "shifts": [{"from": "the substrate's own line", "eV": {"r²SCAN": -0.45, "HSE06": -0.41, "PBEsol": -0.4}, "initial-state_part_in_r²SCAN_eV": -0.1, "final-state_part_in_r²SCAN_eV": -0.35}], "in_r²SCAN": {"bader_charge_without_and_with_the_hole_e": [-2.04, -1.59], "correction_for_the_hole's_images_already_included_eV": 1.85}}], "agreement_of_the_functionals": {"shifts_whose_sign_they_agree_on": 2, "shifts_whose_sign_they_disagree_on": 0, "other_shifts_within_0.1_eV_of_zero_in_one_or_more": 2, "their_mean_span": "0.08 eV, or 26% of the shifts' mean size"}, "clean_face's_top_atoms'_binding_energies_in_r²SCAN_eV": ["N bonded to 3 Si, 0.0 Å deep: 404.16", "Si bonded to 3 N, 0.5 Å deep: 107.24", "N bonded to 2 Si, 0.2 Å deep: 401.74", "Si bonded to 4 N, 1.6 Å deep: 106.64", "N bonded to 3 Si, 1.7 Å deep: 402.12", "N bonded to 3 Si, 1.7 Å deep: 402.98"], "structure": {"about": "In Å, with z along the outward normal. The atoms with lines are numbered, and the rest of the species and the slab's nearest atoms follow.", "cell_ang": [[13.158, 0.0, 0.0], [-6.579, 11.395, 0.0], [0.0, 0.0, 20.0]], "atoms": ["In1 0.00 0.00 0.00", "C2 0.20 -2.56 1.76", "Si3 -2.74 0.25 0.15", "N4 -1.80 -1.17 0.01", "C -2.32 1.10 1.76", "H -1.33 0.88 2.17", "H -3.05 0.75 2.49", "H -2.41 2.19 1.69", "H -0.10 -1.59 2.17", "H 0.87 -3.02 2.49", "H -0.70 -3.17 1.68", "C 2.12 1.45 1.76", "H 1.43 0.72 2.17", "H 3.09 0.97 1.67", "H 2.20 2.26 2.48", "Si -1.53 -2.21 -1.33", "N -4.48 -0.02 0.28", "N -2.26 1.07 -1.36", "Si 1.58 2.25 0.15", "Si 1.15 -2.50 0.15", "N -0.12 2.14 0.01", "N 1.92 -0.97 0.01", "N -0.21 -5.24 0.08", "N 4.64 2.44 0.08", "N -4.43 2.80 0.08", "N 2.22 3.89 0.28", "N 2.26 -3.87 0.28", "N 0.20 -2.49 -1.36", "Si -5.26 1.45 -0.16", "N -1.94 -1.37 -2.83", "N 2.06 1.42 -1.36", "N -2.22 -3.78 -1.29", "Si -2.66 0.21 -2.82", "Si 2.68 -0.22 -1.33", "Si -1.15 2.43 -1.33", "Si -5.29 -1.45 -0.17", "N -4.53 -2.33 -1.40", "N 4.38 -0.03 -1.29", "N -2.17 3.81 -1.29"]}, "run_times": ["the ground state of a slab in VASP, in PBEsol and then r²SCAN and then HSE06, with its answer to a field (136 atoms): 1,086 s on 16 vCPUs (AMD EPYC).", "a core hole of a slab in VASP, in PBEsol and then r²SCAN and then HSE06, 4 runs (136 atoms): 655 to 744 s each on 16 vCPUs (AMD EPYC, Intel Xeon)."]}